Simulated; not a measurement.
{"formula": "Cs2ThF6", "space_group": "Immm", "property": "lattice thermal conductivity", "of": {"temperature_K": 600}, "method": {"name": "the phonons' Boltzmann equation with three-phonon, four-phonon and isotope scattering, and wave-like tunnelling between branches, on forces from r²SCAN", "program": "The DFT code, phono3py 4.13 and FourPhonon 1.3, with our own scripts for the force constants", "known_error": "In our tests near 300 K, some in PBEsol, crystals that were too anharmonic for this method or had imaginary modes came out at 0.3 to 4 times the measured value."}, "notes": ["The crystal is taken as perfectly ordered, and any mixing of its elements on one kind of site, as in a solid solution, would usually lower the conductivity, and greatly if their masses differ widely.", "An element's sites are numbered in the order in which the structure lists them.", "Wavevectors q are in the reciprocal axes of the conventional cell.", "The vibrations are calculated without spin–orbit coupling, which can shift them with such heavy atoms.", "The remaining notes are on the crystal's structure and ground state.", "The gap of a halide in r²SCAN is typically 25 to 35% too narrow, by our tests.", "With spin–orbit coupling a gap in r²SCAN is usually too narrow, so it needn't be nearer the real one than the gap without."], "caution": "Some of these results are doubtful; see the notes after them.", "structure": {"cell": {"a": 4.213, "b": 6.904, "c": 13.475}, "sites": [["Cs", "4i", 0, 0, 0.3332], ["Th", "2a", 0, 0, 0], ["F", "4h", 0, 0.3194, 0.5], ["F", "8l", 0, 0.2028, 0.1324]], "relaxed_in": "r²SCAN", "starting_structure": "a calculated one, made by putting other elements into a structure from the Materials Project or the Crystallography Open Database and relaxing it with the learned potential PET-OMat"}, "values": {"conductivity_W_per_m_K": null}, "ground_state": {"method": "r²SCAN", "program": "dft", "energy_above_hull_meV_per_atom": 18, "magnetic_order": "none"}, "notes_on_the_results": {"notes": ["The conductivity isn't settled, since in displacements as large as thermal motion's at 600 K the cubic forces are 32.8% of the harmonic ones, and we trust force constants of the lattice at rest only up to 30%. The fitted force constants give no imaginary phonon.", "Its phonons' widths are on average 16.1% of their frequencies, counting none as over 100%, where we trust this perturbation theory only up to 8%. The solution itself came to 0.86 W/(m K), as a mean over directions. That and the figures below may be far off, and count as no values. In our tests, crystals that were too anharmonic mostly came out at 0.4 to 0.9 times their measured conductivities, but CuI at 4 times. The force constants were fitted to the forces in 132 randomly displaced supercells, with Born charges found by perturbation theory with r²SCAN.", "By direction, the solution came to 1.25 W/(m K) along a, 0.73 along b and 0.58 along c.", "The heat capacity is 1.86 MJ/(m³ K). In displacements as large as classical thermal motion's, the cubic forces are 33% of the harmonic ones. The strongest bonds set that figure, which says little of a loosely held atom. Over all the modes, most of which carry little heat, the phonons' widths are on average 16.1% of their frequencies. Four-phonon collisions make 25% of the scattering of those that carry the heat.", "Half of the heat is carried by phonons below 32 cm⁻¹, and nine tenths below 253, in a spectrum that reaches 476. Half is carried by free paths of over 5.5 nm, in modes that hold 1.4% of the heat capacity. Half is carried by phonons that are faster than 1.8 km/s, and half by those that live longer than 2.9 ps. These medians follow whichever modes still carry the heat, so more scattering can raise them. Those figures are of the mean over directions. In the worst one, half of the heat is carried by modes that hold 0.45% of the heat capacity, and the carriers' velocities have a median component that way of 1.1 km/s, and their lifetimes a median of 3.7 ps. In the best, those are 1.6%, 1.8 km/s and 1.9 ps.", "By frequency, in steps of 50 cm⁻¹ from zero, the shares of the heat are 65, 11, 6, 5, 2, 2, 1 and 5%, with 3% above 400. By branch, counted from the lowest at each wavevector, the first 6 carry 24, 22, 21, 1, 2 and 2%, and the other 21 together 28%.", "These are the 8 modes with the largest shares of the heat on this mesh of 1,170 wavevectors, each with its number of equivalent wavevectors, its frequency, speed and lifetime, and their joint share: branch 3 at q = (1/13, 0, 1/5), ×4, 25 cm⁻¹, 3.4 km/s, 11 ps, 2.6%; branch 3 at q = (1/13, 0, 0), ×2, 23 cm⁻¹, 3.6 km/s, 15 ps, 2.6%; branch 3 at q = (0, 1/9, 0), ×2, 18 cm⁻¹, 3.2 km/s, 18 ps, 2.0%; branch 1 at q = (1/13, 0, 0), ×2, 6 cm⁻¹, 1.1 km/s, 100 ps, 1.8%; branch 3 at q = (1/13, 1/9, 1/5), ×8, 30 cm⁻¹, 3.2 km/s, 5.0 ps, 1.8%; branch 3 at q = (1/13, 1/9, 0), ×4, 28 cm⁻¹, 3.4 km/s, 6.7 ps, 1.6%; branch 2 at q = (0, 1/9, 1/5), ×4, 11 cm⁻¹, 1.7 km/s, 29 ps, 1.5%; branch 2 at q = (0, 1/9, 0), ×2, 10 cm⁻¹, 1.8 km/s, 34 ps, 1.2%. The modes nearest Γ also stand for the longer waves that the mesh misses, so their shares, and those of the lowest frequencies, depend on the mesh. The four-phonon rates are sampled at random, so the lifetime and share of a mode that is scattered mostly that way can be far off.", "It would be 25% higher without four-phonon scattering, the same with one isotope of each element, and 1% lower by relaxation times, which treat every collision as resisting the flow. Tunnelling between modes gives 30% of it, or 0.26 W/(m K), which is left out of the shares of the heat above. Our own correction for the longest sound waves, which phono3py's mesh samples poorly, gives 7% of the conductivity. In grains of 100 nm, whose walls scatter every phonon, it is 0.78 W/(m K), or 91% as much. That includes 0.26 W/(m K) of tunnelling, which was calculated again with the walls' scattering added to the modes' widths. Of the heat in those grains, tunnelling aside, half is carried below 38 cm⁻¹ and nine tenths below 286, and the lowest three branches carry 62%. With tunnelling, the conductivity within such a grain is 1.14 W/(m K) along a, 0.66 along b and 0.53 along c. Tunnelling isn't calculated again for the mean values without four-phonon scattering and with one isotope of each element, but is held at 0.26 W/(m K).", "By the fitted force constants, the lowest optical mode at Γ is 54 cm⁻¹, moving the atoms mostly along a, with 98% of its kinetic energy on Cs; and the lowest mode of the waves that double the cell, at the zone-boundary point q = (0, 0, 1), is 14 cm⁻¹, moving the atoms mostly along a, with 44% of its kinetic energy on Th, 38% on Cs and 18% on F (12% on F2). Under 40 cm⁻¹ the fit can be off by tens of cm⁻¹, and can hide a weak instability. A mode can be low because its atoms are heavy, so these shares needn't show which atom is held most loosely.", "At 600 K its phonons are strongly damped. Heat then also shifts their frequencies, which is left out, and can change the value by a third or more.", "A separate calculation of its harmonic spectrum, by frozen waves, found no imaginary mode at its own wavevectors.", "The remaining notes are on the crystal's structure and ground state.", "The crystal lies 18 meV per atom above another structure of this formula, one built by analogy with a form of Rb₂ThF₆, in space group P-62m."]}, "run_times": {"this_property": ["Drawing of randomly displaced supercells: 2 s on 4 vCPUs (AMD EPYC).", "r²SCAN single point, 132 runs: from 7 s (45 atoms, 2 k-points) to 46 s (27 atoms, 18 k-points) on 4 vCPUs, summing to 48 min.", "r²SCAN single point, 4 runs (45 atoms): from 11 s (9 k-points) to 15 s (2×2×2 k-mesh) on 16 vCPUs (Intel Xeon), summing to 56 s.", "r²SCAN DFPT permittivity and Born charges with their ground state (9 atoms, 48 k-points, further k-points of its own for the field's response): 21 s on 4 vCPUs (Intel Xeon).", "phono3py and FourPhonon, phonon Boltzmann transport with three-phonon scattering and randomly sampled four-phonon processes, after a fit of force constants to given forces (9 atoms, 1,170 three-phonon q-points): 4.3 min on 16 vCPUs (AMD EPYC).", "Together these used 4.6 vCPU-hours."]}}